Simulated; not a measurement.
{"formula": "Y5As4Se", "space_group": "Immm", "property": "relaxed structure and formation energy", "method": {"name": "r²SCAN", "program": "dft", "known_error": "On compounds other than oxides and halides in our tests, it missed measured formation enthalpies by 0.06 eV per atom and volumes by 1.6% on average. Its competing phases and elements may have used one too. Put on one zero, their energies agreed within 0.13 meV per atom in nine of ten, but about one magnetic run in fifty ended in another state."}, "notes": ["A learned potential took the relaxation's first steps, and DFT finished it. No distortion of lower symmetry was looked for, except any that an order of spins or orbitals brings, so the crystal may be unstable against one.", "The hull is built from a list of measured and predicted phases of these elements, in the same method. Most of those were relaxed by a learned potential and then loosely by DFT, which in a few left the potential's cell as it was.", "In our tests the cohesive energies of 22 transition metals missed by 0.4 eV per atom on average, and a compound carries its elements' errors in proportion.", "The states at the Fermi level are averaged over about 0.1 eV.", "A label such as Y1 counts that element's sites, in the structure's order.", "The formation energy is relative to hcp Y (ferromagnetic in r²SCAN, unlike the real metal; the moments lower that metal by about 40 meV per Y atom), black As (not its usual form) and trigonal Se.", "Our list of phases has no other structure of this formula, so none was compared."], "structure": {"cell": {"a": 4.111, "b": 5.802, "c": 20.568}, "sites": [["Y", "2a", 0, 0, 0], ["Y", "4i", 0, 0, 0.1997], ["Y", "4i", 0, 0, 0.3952], ["As", "4j", 0.5, 0, 0.0988], ["As", "4j", 0.5, 0, 0.2998], ["Se", "2d", 0.5, 0, 0.5]], "relaxed_in": "r²SCAN", "before_relaxation": {"source": "a calculated one from the Alexandria database", "space_group": "Immm", "cell": {"a": 4.119, "b": 5.818, "c": 20.608}, "sites": [["Y", "2a", 0, 0, 0], ["Y", "4i", 0, 0, 0.1996], ["Y", "4i", 0, 0, 0.3953], ["As", "4j", 0.5, 0, 0.0989], ["As", "4j", 0.5, 0, 0.2998], ["Se", "2d", 0.5, 0, 0.5]]}}, "values": {"formation_energy_eV_per_atom": -1.909, "energy_above_hull_meV_per_atom": 3, "cohesive_energy_eV_per_atom": 5.37, "band_gap_eV": 0.0, "states_at_fermi_level_per_eV_per_atom": 0.19, "unenhanced_sommerfeld_coefficient_mJ_per_K2_per_mol_of_atoms": 0.44, "density_g_per_cm3": 5.57, "volume_Å3_per_atom": 24.53, "magnetic_order": "none", "dimensions_of_bonding": 3, "is_polar": false, "nearest_neighbours_Å": {"Y–As": 2.84, "Y–Se": 2.9}, "neighbours": {"Y1": "4 As at 2.89 Å and 2 Se at 2.90 Å [YAs₄Se₂ octahedron]", "Y2": "6 As (2 at 2.90, 2 at 2.91 and 2 at 2.92 Å) [YAs₆ octahedron]", "Y3": "4 As (2 at 2.84 and 2 at 2.90 Å) and 2 Se at 2.98 Å [YAs₄Se₂ octahedron]", "As1": "6 Y (2 at 2.89, 2 at 2.90 and 2 at 2.92 Å)", "As2": "6 Y (2 at 2.84, 2 at 2.90 and 2 at 2.91 Å)", "Se": "6 Y (2 at 2.90 and 4 at 2.98 Å)"}, "lowest_mixture_of_other_formulas": [{"formula": "Y6As5Se", "space_group": "C2/m", "share_of_atoms": 0.8, "formation_energy_eV_per_atom": -1.903, "structure_is_from": "Alexandria"}, {"formula": "Y3As2Se", "space_group": "Immm", "share_of_atoms": 0.2, "formation_energy_eV_per_atom": -1.952, "structure_is_from": "OQMD"}], "energy_above_that_mixture_meV_per_atom": 3}, "notes_on_the_results": {"notes": ["Through their 4 As and 2 Se, Y1 and Y3 each share edges with 12 Y, and corners with 6 Y (Y–Se/As–Y 175 to 180°). Through its 6 As, Y2 shares edges with 12 Y, and corners with 6 Y (Y–As–Y 179 to 180°).", "The relaxed crystal is itself among the listed phases, one from Alexandria.", "No lower state came from starting with parallel spins."]}, "run_times": {"relaxation_and_ground_state": ["The learned potential PET-MAD, first guess at the structure, which DFT may not use (10 atoms): 13 s on 4 vCPUs (AMD EPYC).", "r²SCAN single point, 5 runs (10 atoms): from 15 s (40 k-points, spin-polarised) to 23 s (200 k-points, spin-polarised, light settings) on 4 vCPUs (AMD EPYC), summing to 92 s.", "r²SCAN relaxation (10 atoms, 160 k-points, 4 steps): 10 s on 16 vCPUs (AMD EPYC).", "r²SCAN single point with band energies (10 atoms, 240 k-points, bands at 185 k-points): 15 s on 16 vCPUs (AMD EPYC).", "Together these used 14 vCPU-minutes."]}}